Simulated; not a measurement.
{"formula": "Cs5CrCl8", "space_group": "Cmmm", "property": "band gap", "method": {"name": "HSE06, without phonons or spin–orbit coupling", "program": "dft", "known_error": "In our tests on 44 magnetic insulators of 3d metals, HSE06 missed the measured gap, mostly an edge of absorption, by 0.7 eV on average, and was usually too wide."}, "notes": ["The least direct gap is taken within one spin.", "Excitations within a partly filled d shell can absorb light far below this gap.", "Coordinates of k are in the reciprocal axes of the conventional cell.", "The remaining notes are on the crystal's structure and ground state.", "r²SCAN+U+rVV10 can choose the wrong magnetic order, or give one to a crystal that really has none."], "caution": "The crystal's structure or ground state is in some doubt; see the notes after the results.", "values": {"band_gap_eV": 4.26, "gap_type": "between opposite spins", "valence_top_at": "zone-boundary point k = (0, 1, 0.5)", "conduction_bottom_at": "zone-boundary point k = (0, 1, 0)", "least_direct_gap_eV": 4.32, "least_direct_gap_at": "zone-boundary point k = (0, 1, 0.5)", "sizes_of_the_largest_moments_within_atomic_spheres_μB": {"Cr": 2.79}}, "structure": {"cell": {"a": 9.697, "b": 13.202, "c": 9.428}, "sites": [["Cs", "2a", 0, 0, 0], ["Cs", "8m", 0.25, 0.25, 0.2548], ["Cr", "2d", 0, 0, 0.5], ["Cl", "4i", 0, 0.2565, 0], ["Cl", "4j", 0, 0.1812, 0.5], ["Cl", "8o", 0.1739, 0, 0.3225]], "relaxed_in": "r²SCAN+U+rVV10 (U = 1 eV on Cr)", "starting_structure": "a guess, made by putting other elements into another crystal's structure, and relaxing or resizing it with learned potentials"}, "ground_state": {"method": "r²SCAN+U+rVV10", "program": "dft", "energy_above_hull_meV_per_atom": 89, "band_gap_eV": 3.09, "magnetic_order": "ferromagnetic", "kind_of_order_is_decided_in_this_method": false}, "notes_on_the_results": {"notes": ["The valence top is in the minority spin, and the conduction bottom in the other.", "The remaining notes are on the crystal's structure and ground state.", "The magnetic order is undecided, since the lowest states are too close to rank with confidence. The spins lie 8.2 Å or more apart and hardly couple, so they would be paramagnetic at all but the lowest temperatures.", "The gap depends on the order: in r²SCAN+U+rVV10 and on the same k-points, another state, with opposed spins and no net moment, has a gap that is 0.05 eV wider."]}, "run_times": {"this_property": ["HSE06 single point with band energies (14 atoms, 8 k-points, bands at 3 k-points, spin-polarised): 37 s on 16 vCPUs (Intel Xeon)."]}}